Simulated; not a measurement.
{"formula": "SrInPuO6", "space_group": "P-31c", "property": "magnetic ground state among collinear orders", "method": {"name": "r²SCAN", "program": "dft", "known_error": "On compounds of Ce, Yb and the actinides in our tests, it told rightly whether a magnet has a net moment or is an antiferromagnet in 29 of 41, and gave moments to 30 of 43 that have no magnetic order."}, "notes": ["The moments are spins alone, and a site's is that within a sphere whose radius is about 0.4 of its atom's shortest bond.", "The values with spin–orbit coupling rest on a further run, with no atom moved and the spins started along c. All the others leave it out. A small change in an actinide's spin doesn't show that the coupling matters little.", "A partly filled 5f shell has several states in r²SCAN, and a calculation can end in one that is up to 0.1 eV per atom above the lowest, with another gap and another ranking of the magnetic orders.", "The moments on plutonium are the spins alone, without the orbital moment, which opposes the spin and is usually as large or larger. The real moments on plutonium, and their order, may be quite different, or they may vanish.", "r²SCAN puts the filled 5f levels of plutonium too high and the empty ones too low, so the real gap may be much wider than r²SCAN's, as it was by 1.5 to 2 eV in our tests of three dioxides.", "With spin–orbit coupling a gap in r²SCAN is usually too narrow, so it needn't be nearer the real one than the gap without."], "caution": "Some of these results are doubtful; see the notes after them.", "values": {"magnetic_order": "ferromagnetic", "kind_of_order_is_decided_in_this_method": false, "net_moment_μB_per_formula_unit": 1.0, "magnetisation_T": 0.083, "site_moments_μB": {"Pu": 1.2, "O": -0.07}, "with_spin_orbit": {"sizes_of_spin_moments_μB": {"Pu": 1.1}, "net_spin_moment_μB_per_formula_unit": 0.97}, "without_it_on_the_same_k_points": {"sizes_of_spin_moments_μB": {"Pu": 1.2}, "net_spin_moment_μB_per_formula_unit": 1.0}, "list_of_orders": [{"order": "parallel spins", "energy_meV_per_magnetic_atom": 0}, {"order": "spins opposed in none of the Pu–Pu pairs at 5.52 Å and half at 6.21 Å", "energy_meV_per_magnetic_atom": 0.0}, {"order": "spins opposed in none of the Pu–Pu pairs at 5.52 Å and all at 6.21 Å", "energy_meV_per_magnetic_atom": 0.0}, {"order": "spins opposed in 2/3 of the Pu–Pu pairs at 5.52 Å and 1/3 at 6.21 Å", "energy_meV_per_magnetic_atom": 0.4}]}, "structure": {"cell": {"a": 5.519, "c": 10.649}, "sites": [["Sr", "2b", 0, 0, 0], ["In", "2c", "1/3", "2/3", 0.25], ["Pu", "2d", "2/3", "1/3", 0.25], ["O", "12i", 0.0232, 0.3749, 0.6444]], "relaxed_in": "r²SCAN", "starting_structure": "a calculated one from the Alexandria database"}, "ground_state": {"method": "r²SCAN", "program": "dft", "energy_above_hull_meV_per_atom": 124}, "notes_on_the_results": {"notes": ["By their coarse meshes of k-points, the list's energies can be several meV off.", "The lowest orders that were compared lie within 1 meV per magnetic atom of each other, so in this method the crystal would order only below about 10 K, if at all, unless other pairs of spins couple more strongly.", "The magnetic order is undecided, since the lowest states are too close to rank with confidence. One of them has opposed spins and no net moment, and the values are for another.", "This is the lowest state found from seven collinear starts. The list's distances and energies, per Pu, are from rougher runs with fewer k-points, on the structure relaxed from parallel spins. The gap depends on the order: in r²SCAN and on the same k-points, another state, with opposed spins and no net moment, has a gap that is 0.06 eV wider. The list leaves out further states, from +0.4 up."]}}